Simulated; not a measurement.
{"formula": "CaF2", "space_group": "Fm-3m", "property": "the elastic constants, and the bulk, shear and Young's moduli", "method": {"name": "small strains, starting from the crystal as relaxed in vdW-DF2", "program": "VASP 6.6.1", "run_in": "vdW-DF2", "as_run": ["VASP strained the relaxed crystal, in vdW-DF2."], "in_general": "The cell is strained slightly along each independent direction, its atoms are relaxed, and the elastic constants are read from the stresses, in the ground state's own method and magnetic order. The moduli are Hill's means for a dense polycrystal at 0 K. They say how a perfect crystal gives at first, and nothing of when it yields or breaks. Our DFT code, VASP or ABINIT gives the forces and stresses, and our own scripts fit the constants to them. Outside our DFT code they also relax the atoms, and they correct VASP's stress for its cutoff."}, "notes": ["VASP strained the relaxed crystal, in vdW-DF2."], "structure": {"cell": {"a": 5.543}, "sites": [["Ca", "4a", 0, 0, 0], ["F", "8c", 0.25, 0.25, 0.25]], "relaxed_in": "vdW-DF2", "starting_structure": "a measured one from the Crystallography Open Database"}, "values": {"bulk_modulus_in_GPa": 81, "shear_modulus_in_GPa": 39, "Young's_modulus_in_GPa": 101}, "notes_on_the_results": {"notes": ["Elastic constants in GPa (atoms relaxed under strains of about 1%): C₁₁ = 156, C₁₂ = 43.0, C₄₄ = 30.2.", "A polycrystal, by Hill's mean: bulk modulus 80.7 GPa, shear modulus 39.0 GPa, Young's modulus 101 GPa, Poisson's ratio 0.29."]}, "run_times": {"this_calculation": ["The learned potential PET-OMat, finite-difference Hessian to precondition DFT's relaxation, 2 runs (3 atoms): 9 s each on 4 vCPUs (AMD EPYC).", "VASP, vdW-DF2 relaxation in a fixed cell for the elastic constants, 2 runs (3 atoms, 432 k-points, 3 steps): 53 to 54 s each on 16 vCPUs (AMD EPYC).", "Together these used 30 vCPU-minutes."]}}